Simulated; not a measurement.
{"formula": "NpIr2P2", "space_group": "P4/nmm", "property": "orbital make-up of the electronic states", "method": {"name": "r²SCAN, with Löwdin's projections of the states", "program": "our DFT code", "known_error": "In our tests on 61 crystals, our DFT code and VASP agreed within 0.05 eV on a centre and 1 point on a share nine times in ten, but another choice of orbitals often changes a share by 10 to 60% of itself, and typically moves a centre by 0.1 eV, or by 0.3 for an early metal's d and 0.7 for a metal's p."}, "notes": ["Our DFT code projects the states on free atoms' orbitals, made orthogonal by Löwdin's method, and our own script averages over energy, so counts and shares are approximate.", "A shell's centre is the mean energy of the middle 80% of its filled states, over all its element's atoms, and its marks are the means around their 10% and 90% points. Its count includes its share of the bonds, so a formally empty shell has one too.", "Energies are from the Fermi level, and states are counted down to −12 eV, or −17 for Np 6d and P 3p. A shell may have gaps between its marks, so its centre is a mean and needn't be a level. Weight in a distant band can pull a mark far out, and the centre too.", "In reality the 5f states of Np are much changed by spin–orbit coupling and by correlation, which are left out, so their figures are only a rough guide.", "Densities of states are of both spins, and are converged to about 5%, except beside narrow peaks and in dips. Those at the Fermi level are averaged over about 0.1 eV, so beside a steep edge they take in its tail.", "The rest of the states lies in shells that aren't named, such as most elements' outer s, or in no orbital, as between the atoms. Most metals' empty p shells aren't projected on, so their neighbours' counts and shares take in part of that weight.", "The d shell of Np is wide enough to take in part of the neighbours' states, so its weight in the filled states and at the Fermi level can be too high.", "These states are calculated without spin–orbit coupling, which would split Ir 5d.", "The remaining notes are on the crystal's structure and ground state.", "A partly filled 5f shell has several states in r²SCAN, and a calculation can end in one that is up to 0.1 eV per atom above the lowest, with another gap and another ranking of the magnetic orders. In our tests, r²SCAN's volumes for metals with moments on uranium, plutonium or americium ran from 6% too small to 15% too large.", "The ground state's moments on neptunium are the spins alone, without the orbital moments that spin–orbit coupling brings. The real moments on neptunium, and their order, may be quite different, and in many such metals they vanish.", "DFT can miss strong correlation in the 5f bands of neptunium, so the real states at the Fermi level may be quite different.", "r²SCAN can give a metal moments that are too large, or that the real one lacks, and can choose the wrong order."], "values": {"filled_shells": {"Np 6d": {"electrons_per_atom": 2.6, "centre_eV": -3.77, "lower_mark_eV": null, "upper_mark_eV": -0.6}, "Np 5f": {"electrons_per_atom": 4.2, "centre_eV": -0.79, "lower_mark_eV": -2.2, "upper_mark_eV": -0.3}, "Ir 5d": {"electrons_per_atom": 7.8, "centre_eV": -3.89, "lower_mark_eV": -6.7, "upper_mark_eV": -1.5}, "P 3p": {"electrons_per_atom": 3.4, "centre_eV": -5.39, "lower_mark_eV": -7.8, "upper_mark_eV": -1.4}}, "states_at_the_fermi_level_per_eV_per_atom": 0.32, "mean_states_per_eV_per_atom_in_ranges_from_the_fermi_level": {"−1.5 to 0 eV": 0.88, "−0.3 to 0 eV": 0.45, "0 to 0.3 eV": 0.44, "0 to 1.5 eV": 0.72}, "shares_at_the_fermi_level_percent": {"Np 5f": 44, "Ir 5d": 20, "Np 6d": 15, "P 3p": 12, "the rest": 8}, "states_at_the_fermi_level_per_eV_per_atom_of_its_element": {"Np 6d": 0.24, "Np 5f": 0.71, "Ir 5d": 0.16, "P 3p": 0.099}}, "structure": {"origin_choice": 2, "cell": {"a": 4.13, "c": 9.572}, "sites": [["Np", "2c", 0.25, 0.25, 0.2572], ["Ir", "2a", 0.75, 0.25, 0], ["Ir", "2c", 0.25, 0.25, 0.6137], ["P", "2b", 0.75, 0.25, 0.5], ["P", "2c", 0.25, 0.25, 0.8595]], "relaxed_in": "r²SCAN", "starting_structure": "a calculated one from the Alexandria database"}, "ground_state": {"method": "r²SCAN", "program": "our DFT code", "energy_above_hull_meV_per_atom": 0, "magnetic_order": "antiferromagnetic"}, "notes_on_the_results": {"notes": ["Part of Np 6d lies far down, among the s bands, which pull its lower mark down to −10.7 eV, so that isn't given as a value.", "Within 1.5 eV of the Fermi level the density of states, per eV and atom and averaged over about 0.1 eV, is highest (1.39) at −0.45 eV. It stays above half of that from −1.28 to −0.23 eV. Within 1.5 eV of the Fermi level it is lowest (0.28) at +0.40 eV."]}, "run_times": {"this_property": ["Our DFT code, r²SCAN single point with density of states (20 atoms, 144 k-points, 847-point k-mesh for the density of states, spin-polarised): 76 s on 16 vCPUs (AMD EPYC)."]}}